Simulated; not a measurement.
{"formula": "SrFeCoP2", "space_group": "I-4m2", "property": "Mössbauer parameters", "of": {"nucleus": "57Fe"}, "method": {"name": "r²SCAN", "program": "dft", "known_error": "In our tests its isomer shifts missed 37 measured ones by 0.07 mm/s on average, and its splittings were typically a quarter off, but far more in FeSi, FeP and FeSe and where d orbitals are nearly degenerate."}, "notes": ["The parameters are for atoms at rest. Velocities are for the γ ray of 14.41 keV. The splitting has the sign of eQVzz, for the excited level's tabulated quadrupole moment Q of +160 mb (Stone, IAEA, INDC(NDS)-0833, 2021).", "The isomer shift is against α-iron, at room temperature, from the density at the nucleus by a straight line that is fitted to the measured shifts of 37 sites.", "The remaining notes are on the crystal's structure and ground state.", "r²SCAN puts the magnetic metals Cr, Fe and Co too low in energy beside many of their compounds, so one that has been made can seem unstable, most of all where that element is among its competing phases."], "structure": {"cell": {"a": 3.724, "c": 11.764}, "sites": [["Sr", "2a", 0, 0, 0], ["Fe", "2c", 0, 0.5, 0.25], ["Co", "2d", 0, 0.5, 0.75], ["P", "4e", 0, 0, 0.3469]], "relaxed_in": "r²SCAN", "starting_structure": "a calculated one from the Open Quantum Materials Database"}, "values": {"sites": {"Fe": {"isomer_shift_mm_per_s": 0.15, "quadrupole_splitting_mm_per_s": -0.22, "Vzz_1e21_V_per_m2": -1.31, "asymmetry": 0, "Vzz_axis": "along c"}}}, "ground_state": {"method": "r²SCAN", "program": "dft", "energy_above_hull_meV_per_atom": 15, "magnetic_order": "none"}, "notes_on_the_results": {"notes": ["By Löwdin's projections, Fe's d orbitals hold 7.09 electrons, and dxy + dx²−y² − (dxz + dyz)/2 − dz² is −0.24, with z along the axis of Vzz. These counts move charge from anions to cations, so they compare only between sites with like neighbours, and to about 0.03 electron. A positive imbalance makes Vzz more positive, but uneven p orbitals, which aren't counted, often outweigh it."]}, "run_times": {"this_property": ["r²SCAN single point with electric field gradients (5 atoms, 6,561 k-points): 18 s on 16 vCPUs (AMD EPYC).", "r²SCAN single point with electric field gradients (5 atoms, 2,304 k-points): 27 s on 4 vCPUs (AMD EPYC).", "r²SCAN single point (5 atoms, 1,125 k-points): 25 s on 4 vCPUs (AMD EPYC).", "Together these used 8.3 vCPU-minutes."]}}